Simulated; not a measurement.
{"formula": "TbCu4Au", "space_group": "F-43m", "property": "Mössbauer parameters", "of": {"nucleus": "197Au"}, "method": {"name": "r²SCAN", "program": "our DFT code", "known_error": "In our tests on ten salts, and no alloy, its splittings missed the measured ones by 0.4 mm/s on average, and by as much where they were small."}, "notes": ["The parameters are for atoms at rest. They are calculated with harder PAW data than usual. Velocities are for the γ ray of 77.3 keV.", "The line was fitted to shifts from −1.47 to +2.45 mm/s, so one outside that range may be further off.", "The values leave out spin–orbit coupling.", "The remaining notes are on the crystal's structure and ground state.", "Tb is calculated as trivalent, with its 4f electrons held in the core, so their moment and levels are left out. Its PAW file is pslibrary's, regenerated with an added f projector that was set by agreement with VASP.", "The ground state's values with spin–orbit coupling are our DFT code's without it, plus the changes that VASP finds in r²SCAN, since our DFT code can't add it with our PAW files that hold 4f electrons in the core."], "values": {"sites": {"Au": {"isomer_shift_mm_per_s": null, "quadrupole_splitting_mm_per_s": 0}}}, "structure": {"cell": {"a": 7.065}, "sites": [["Tb", "4a", 0, 0, 0], ["Cu", "16e", 0.624, 0.624, 0.624], ["Au", "4c", 0.25, 0.25, 0.25]], "relaxed_in": "r²SCAN", "starting_structure": "a calculated one from the Materials Project"}, "ground_state": {"method": "r²SCAN", "program": "our DFT code", "energy_above_hull_meV_per_atom": 0, "magnetic_order_without_4f_moments": "none"}, "notes_on_the_results": {"notes": ["At Au the isomer shift comes out as +2.66 mm/s.", "By Löwdin's projections, Au's d orbitals hold 9.65 electrons. These counts move charge from anions to cations, so they compare only between sites with like neighbours, and to about 0.03 electron.", "The isomer shift is against a source in Pt, from the density at the nucleus by a straight line that is fitted to the measured shifts of 12 sites. It misses those by nearly a fifth of their range, so the shift isn't given as a value. Any hyperfine field from the 4f moments of Tb is left out."]}, "run_times": {"this_property": ["Our DFT code, r²SCAN single point with electric field gradients, 2 runs (6 atoms, 800 eV cutoff): 33 s (13×13×13 k-mesh) and 63 s (17×17×17 k-mesh) on 4 vCPUs (AMD EPYC).", "Our DFT code, r²SCAN single point (6 atoms, 1,024 k-points): 38 s on 4 vCPUs (Intel Xeon).", "Together these used 8.9 vCPU-minutes."]}}